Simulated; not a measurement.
{"formula": "CsSrCl3", "space_group": "Pm-3m", "property": "Seebeck coefficient against doping and temperature", "of": {"carriers": "holes"}, "method": {"name": "Boltzmann equation at a constant relaxation time, on r²SCAN's bands with spin–orbit coupling and without rVV10", "program": "The DFT code and BoltzTraP2 26.3.1", "known_error": "In our only tests with gaps over 1 eV in r²SCAN, on three oxides and TiCoSb, whose gaps reach 2.2 eV, it fell short of all 14 measured coefficients, typically by a third."}, "notes": ["BoltzTraP2 interpolated the bands from 65 k-points that symmetry leaves distinct, and misses further points near the edges by about 3 meV.", "Each mass is that of one parabolic band with as many holes and the same conductivity or Seebeck coefficient.", "While one sign of carrier conducts, the coefficient depends on how the relaxation time changes with energy, and not on its length. The second set of values has scattering in proportion to the density of states, which in doped crystals missed measurements by more, nearly always falling short, and sometimes had the wrong sign.", "Doping only moves the Fermi level in the static crystal's bands, which is crude at 10²¹ per cm³. Phonon drag and polarons are left out, and whether the crystal can be so doped or so heated isn't calculated.", "The remaining notes are on the crystal's structure and ground state.", "The gap of a halide in r²SCAN+rVV10 is typically 25 to 35% too narrow, by our tests."], "caution": "Some of these results are doubtful; see the notes after them.", "values": {"net_doping_per_cm3": [1e+18, 1e+19, 1e+20, 1e+21], "seebeck_coefficient_microvolt_per_K": {"300 K": [749, 551, 353, 162], "600 K": [815, 616, 418, 221], "900 K": [849, 650, 452, 254]}, "seebeck_coefficient_with_scattering_by_density_of_states_microvolt_per_K": {"300 K": [704, 506, 313, 141], "600 K": [783, 585, 387, 192], "900 K": [818, 620, 422, 224]}, "conductivity_over_relaxation_time_1e18_per_ohm_m_s": {"300 K": [0.0094, 0.094, 0.94, 9.1], "600 K": [0.0084, 0.084, 0.84, 8.2], "900 K": [0.0072, 0.072, 0.71, 6.9]}, "fermi_level_below_the_valence_band_top_eV": {"300 K": [-0.16, -0.1, -0.04, 0.04], "600 K": [-0.37, -0.25, -0.13, 0.0], "900 K": [-0.61, -0.43, -0.25, -0.06]}, "conductivity_mass_in_electron_masses": {"300 K": [3.0, 3.0, 3.0, 3.1], "600 K": [3.3, 3.3, 3.4, 3.5], "900 K": [3.9, 3.9, 3.9, 4.1]}, "seebeck_mass_in_electron_masses": {"300 K": [7.2, 7.2, 7.2, 6.8], "600 K": [6.0, 6.0, 6.0, 5.7], "900 K": [5.2, 5.2, 5.2, 5.0]}, "highest_power_factor_over_relaxation_time_1e10_W_per_m_K2_s": {"300 K": 24, "600 K": 40, "900 K": 45}, "doping_at_that_power_factor_per_cm3": {"300 K": 1e+21, "600 K": 1e+21, "900 K": 1e+21}, "seebeck_coefficient_at_that_power_factor_microvolt_per_K": {"300 K": 165, "600 K": 221, "900 K": 254}, "gap_of_these_bands_eV": 5.81}, "structure": {"cell": {"a": 5.624}, "sites": [["Cs", "1a", 0, 0, 0], ["Sr", "1b", 0.5, 0.5, 0.5], ["Cl", "3c", 0, 0.5, 0.5]], "relaxed_in": "r²SCAN+rVV10", "starting_structure": "a calculated one from the Materials Cloud three-dimensional crystals database, as copied in the data set Massive Atomic Diversity"}, "ground_state": {"method": "r²SCAN+rVV10", "program": "dft", "energy_above_hull_meV_per_atom": 36, "magnetic_order": "none"}, "notes_on_the_results": {"notes": ["The bands have a gap of 5.81 eV, against a gap of 5.83 eV without spin–orbit coupling. Without spin–orbit coupling the ground state has a narrower gap, of 5.71 eV, but these bands' own was kept.", "Within 0.3 eV of their top, the valence bands have maxima at R (one valley, shared by 2 bands), at R (one valley, 0.06 eV lower), at Γ (one valley, shared by 2 bands, 0.15 eV lower) and at X (3 valleys, 0.26 eV lower). Valleys with a barrier of under 15 meV between them count as one.", "The highest power factor is sought among the dopings of 10¹⁷ to 10²¹ per cm³ that give the coefficient the carriers' own sign, and leave the Fermi level within 0.5 eV of the gap. At 600 and 900 K it is still rising at one of those limits.", "The remaining notes are on the crystal's structure and ground state.", "Another structure of this formula, one from the Materials Project in space group Pnma, lies 17 meV per atom below the crystal."]}, "run_times": {"this_property": ["r²SCAN single point, 2 runs (5 atoms): 6 s (54 k-points) and 7 s (256 k-points) on 4 vCPUs (AMD EPYC).", "r²SCAN single point with band energies, 2 runs (5 atoms, 54 k-points): 6 s (bands at 10 k-points) and 9 s (bands at 36 k-points) on 4 vCPUs (AMD EPYC).", "r²SCAN+SOC single point with band energies, 2 runs (5 atoms, 54 k-points): 10 s (bands at 8 k-points) and 16 s (bands at 19 k-points) on 4 vCPUs (Intel Xeon).", "r²SCAN+SOC single point with band energies (5 atoms, 54 k-points, bands at 78 k-points): 8 s on 16 vCPUs (AMD EPYC).", "BoltzTraP2, band interpolation and Boltzmann transport (5 atoms, 15 bands, 65 irreducible k-points): 5 s on 4 vCPUs (AMD EPYC).", "BoltzTraP2, band interpolation and search for valleys (5 atoms, 15 bands, 65 irreducible k-points): 2 s on 4 vCPUs (AMD EPYC).", "Together these used 6.2 vCPU-minutes."]}}